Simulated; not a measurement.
{"formula": "NaLaMgWO6", "space_group": "C2/m", "property": "electric field gradients and quadrupole couplings", "method": {"name": "r²SCAN", "program": "dft", "known_error": "In our tests on 74 crystals, 83 quadrupole couplings of various elements lay typically 10% from the measured ones, and within 25% four times in five, though small ones can be far off."}, "notes": ["The gradients are for atoms at rest. Vzz is the tensor's principal value of largest size. A coupling is the size of eQVzz/h, for the isotope's tabulated quadrupole moment Q (Stone, IAEA, INDC(NDS)-0833, 2021). A site's number counts its element's sites in the structure's order.", "Spin–orbit coupling is left out, which can move the gradients at and beside W. In our tests it moved some heavy elements' by next to nothing, and Bi's in Bi₂Se₃ by over half.", "We haven't compared a gradient at W with measurement, so the known error doesn't cover it.", "The remaining notes are on the crystal's structure and ground state.", "In a wide-gap oxide of Ti, V, Nb, Ta, Mo or W, the gap in r²SCAN is typically 0 to 15% below the measured edge of absorption, by our tests."], "caution": "Some of these results are doubtful; see the notes after them.", "structure": {"cell": {"a": 7.768, "b": 7.857, "c": 7.874, "beta": 90.13}, "sites": [["Na", "4g", 0, 0.248, 0], ["La", "4h", 0, 0.2469, 0.5], ["Mg", "4i", 0.252, 0, 0.7547], ["W", "4i", 0.2486, 0, 0.2331], ["O", "4i", 0.0101, 0, 0.2062], ["O", "4i", 0.1969, 0, 0.4941], ["O", "4i", 0.3027, 0, 0.009], ["O", "4i", 0.4902, 0, 0.3083], ["O", "8j", 0.2517, 0.2406, 0.2671]], "relaxed_in": "r²SCAN", "starting_structure": "a measured one from the Crystallography Open Database"}, "values": {"sites": {"Na": {"Vzz_1e21_V_per_m2": -0.88, "asymmetry": 0.1, "Vzz_axis": "along b", "isotope": "23Na", "quadrupole_coupling_size_MHz": 2.22, "highest_NQR_line_MHz": 1.11}, "La": {"Vzz_1e21_V_per_m2": -13.6, "asymmetry": 0.4, "isotope": "139La", "quadrupole_coupling_size_MHz": 67.9, "highest_NQR_line_MHz": 14.3}, "Mg": {"Vzz_1e21_V_per_m2": -0.05, "asymmetry": 0.79, "isotope": "25Mg", "quadrupole_coupling_size_MHz": 0.238, "highest_NQR_line_MHz": 0.065}, "W": {"Vzz_1e21_V_per_m2": 8.97, "asymmetry": 0.13}, "O1": {"Vzz_1e21_V_per_m2": -1.02, "asymmetry": 0.49, "isotope": "17O", "quadrupole_coupling_size_MHz": 0.633, "highest_NQR_line_MHz": 0.182}, "O2": {"Vzz_1e21_V_per_m2": 2.22, "asymmetry": 0.0, "isotope": "17O", "quadrupole_coupling_size_MHz": 1.37, "highest_NQR_line_MHz": 0.412}, "O3": {"Vzz_1e21_V_per_m2": 1.14, "asymmetry": 0.85, "isotope": "17O", "quadrupole_coupling_size_MHz": 0.706, "highest_NQR_line_MHz": 0.191}, "O4": {"Vzz_1e21_V_per_m2": 1.79, "asymmetry": 0.67, "isotope": "17O", "quadrupole_coupling_size_MHz": 1.11, "highest_NQR_line_MHz": 0.31}, "O5": {"Vzz_1e21_V_per_m2": 1.45, "asymmetry": 0.49, "isotope": "17O", "quadrupole_coupling_size_MHz": 0.896, "highest_NQR_line_MHz": 0.258}}}, "ground_state": {"method": "r²SCAN", "program": "dft", "energy_above_hull_meV_per_atom": 0, "magnetic_order": "none"}, "notes_on_the_results": {"notes": ["Where the asymmetry is near 1, Vzz's sign and axis say little."]}, "run_times": {"this_property": ["r²SCAN single point with electric field gradients (20 atoms, 150 k-points): 11 s on 16 vCPUs (AMD EPYC)."]}}